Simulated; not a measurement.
{"formula": "Cs3BO3", "space_group": "Pbam", "property": "Bader charges", "method": {"name": "r²SCAN, with Bader's analysis of the density", "program": "our DFT code", "known_error": "In our tests on over 100 crystals, our DFT code's and VASP's mean charges of an element differed by 0.01 e in the median, and by about 0.3 e at most, in perchlorates, where our DFT code's match a calculation with all the electrons."}, "notes": ["A Bader charge is not an oxidation state: in a salt it's usually smaller, and in an alloy it also counts how the atoms share the space.", "Our own script averages the atoms' charges, and gives any maximum of the density on a bond between two like atoms of a non-metal or metalloid to those atoms.", "The remaining notes are on the crystal's structure and ground state.", "A real form can lie above another if it is made at high pressure or temperature. DFT can also misrank two forms, as r²SCAN puts rutile above anatase, and hcp Co above bcc.", "The gap in r²SCAN is typically 20 to 30% too narrow, by our tests."], "values": {"mean_charges_e": {"Cs": 0.82, "B": 2.36, "O": -1.61}, "mean_basin_volumes_Å3": {"Cs": 34.1, "B": 1.9, "O": 18.1}}, "structure": {"cell": {"a": 11.004, "b": 11.061, "c": 10.469}, "sites": [["Cs", "4e", 0, 0, 0.184], ["Cs", "4f", 0, 0.5, 0.3154], ["Cs", "4g", 0.0193, 0.3308, 0], ["Cs", "4h", 0.1691, 0.0156, 0.5], ["Cs", "8i", 0.2467, 0.744, 0.2495], ["B", "4g", 0.2441, 0.5338, 0], ["B", "4h", 0.0342, 0.7556, 0.5], ["O", "4g", 0.1655, 0.1214, 0], ["O", "4h", 0.1204, 0.6638, 0.5], ["O", "8i", 0.0069, 0.1971, 0.3839], ["O", "8i", 0.1977, 0.4919, 0.1162]], "relaxed_in": "r²SCAN", "starting_structure": "a calculated one from the Materials Project"}, "ground_state": {"method": "r²SCAN", "program": "our DFT code", "energy_above_hull_meV_per_atom": 6, "magnetic_order": "none"}, "notes_on_the_results": {"notes": ["The remaining notes are on the crystal's structure and ground state.", "The crystal lies 6 meV per atom above another structure of this formula, one from our own calculations in space group Cmcm."]}, "run_times": {"this_property": ["Our DFT code, r²SCAN single point with Bader charges (56 atoms, 36 k-points): 58 s on 16 vCPUs (AMD EPYC)."]}}